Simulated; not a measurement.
{"title": "Selective deposition: Ru(tmm)(CO)₃ [tricarbonyl(trimethylenemethane)ruthenium] on a layer of the inhibitor Si(nPr)(OMe)₃ [trimethoxy(propyl)silane] on bare W(110)", "layer": {"each_molecule_binds_by": "Si(nPr)(OMe)₃ → SiC₅H₁₃O₂* + CH₂O* + ½ H₂", "molecules_in_the_full_cell": 3, "molecules_per_nm2": 2.0, "note": "The layer is taken as given here, whether or not it would form and last at a process's temperature."}, "notation": "A star marks what is bound to the surface, and an inhibitor's group is written as its formula in square brackets.", "series": [{"series": "Selective deposition: Ru(tmm)(CO)₃ [tricarbonyl(trimethylenemethane)ruthenium] on a layer of Si(nPr)(OMe)₃ [trimethoxy(propyl)silane] on each surface", "what_changes": "the surface"}, {"series": "Selective deposition: each precursor on a layer of Si(nPr)(OMe)₃ [trimethoxy(propyl)silane] on bare W(110)", "what_changes": "the precursor"}, {"series": "Selective deposition: Ru(tmm)(CO)₃ [tricarbonyl(trimethylenemethane)ruthenium] on a layer of each inhibitor on bare W(110)", "what_changes": "the inhibitor"}], "method": {"slab": "The slab was cut from the bulk crystal, with 4 atomic layers. The lowest 2 are held at the bulk's places. Its pattern was then repeated in a wider cell. Learned potentials proposed the layer's packing. For this record DFT relaxed all but the 42 held atoms of the slab's 159 (W₈₄Si₃C₁₈H₄₅O₉), in a periodic cell of 12.94 by 12.94 Å at 118° (1.48 nm²) that is 30 Å high. Those atoms and that height are the full layer's.", "dft": "Plane-wave PAW DFT, with a cutoff of 540 eV (around which the plane waves fade out), a 2×2 mesh of k-points shifted from Γ by 0.5 and 0.5 of a step, Gaussian smearing of 0.2 eV and a dipole correction. Each gas is one molecule in a box, at the same cutoff. Structures were converged on r²SCAN+rVV10's own forces, to 0.05 eV/Å, or at worst 0.1, unless a doubt says otherwise, by our optimiser, in which a learned potential only chooses the next point. Each energy is then a single point with a search for lower electronic states, magnetic ones included. The values in optB88-vdW and rev-vdW-DF2 are such single points on r²SCAN+rVV10's structures, and not those methods' own minima or saddles.", "search": "The structures were proposed by the potential PET-MAD (PET-MAD-S 1.6, learned from r²SCAN without spin), with D3(BJ) added. For binding, the whole precursor was dropped on the layer from up to 32 starts, and the lowest were briefly annealed with the layer. A reaction's own start counts as bound too, unless the potential's way in to it has a hump that would hinder it. A lower start behind such a hump is noted, or listed as a reaction if it binds by over 1.8 eV. Each search's energies count from the lowest, in DFT, of a few forms of the layer alone, among them any lower one that it had itself made. These reactions were searched, unless a note says otherwise: the sort that is fastest on the clean face and up to two others, at the roomiest places that the layer leaves, and the likeliest of a few sorts of attack on the inhibitor. For each, the precursor was lowered into the layer from up to 32 starts, held with its bonds half made, and annealed. The lowest structures were climbed to saddles, or scanned along those bonds. Where the top was low, the precursor was also drawn back out by stages, to look for a higher point on its way in. DFT then converged the best path's top and its products, but didn't follow the path between them. A saddle has a negative curvature in DFT along the reacting bonds, and may have soft unstable motions besides. Where none was reached, the top is a structure that springs held, without the springs' energy, which can lie above or below the true saddle. Where the way in has a top too, the values are for the one whose free energy at 500 K is estimated to be higher, and each rate takes whichever is higher by its own method and temperature. A second learned potential also annealed some of the best structures, and its structure is used where DFT found that clearly lower. A lower pose or path, or another reaction altogether, may exist.", "states": "All of these are r²SCAN+rVV10's, unless a key names another method. An atom's number is its place in the cell, and a bonded neighbour is any atom within about 1.3 times the sum of the covalent radii, which at a saddle can be a mere contact. Energies count from the surface before the step, with any arriving gas far away. The dipole is the whole cell's, and is positive where its positive end is on top. The room above a site is the mean distance to the inhibitors' nearest heavy atom from points 1.5, 3 and 4.5 Å above it, each counted up to 6 Å. Positions are those of the precursor and the atoms that hold it, with the vacuum along +z.", "rates": "Rates are by transition-state theory, from each named method's energies on r²SCAN+rVV10's structures, with a value for each temperature. The spread is the range of the methods' logarithms. rev-vdW-DF2 and optB88-vdW are close kin, so their agreement shows little. Gases are ideal, with their translation, rigid rotation, symmetry number and spin. Estimated vibrations come from a rule of ours, which turns a gas's rigid motions into soft vibrations and is fitted to calculated ones, so their prefactors are only typical ones. On 919 calculated states, most of them outside that fit, it misses the free energy's thermal part by 12% on average (about 13-fold in a rate at 280 °C), and by far more with bulky ligands, so it's shifted to match a like calculated state where there is one. For a bulky precursor that is bonded or reacting on an insulator's layer, that shift instead comes from fits of ours to how tightly its structure is held, made on about 4,000 calculated states. With each face left out in turn, they miss those states' thermal part by 5% on average (about threefold in a rate at 250 °C). They're less sure in the most crowded states, and at a top that is no saddle. On a conductor's layer the same fits are used, and are less sure, since they were made on insulators. They're corrected there by half of their mean miss on the clean face, for that precursor or else for others. Every site is taken to cover 0.2 nm², to match the calculated one, to ignore its neighbours and to trap each molecule that strikes it while it's empty. Desorption follows from that by detailed balance. “At once” marks a constant over kT/h, about 10¹³ s⁻¹, where this theory fails and no spread is given. A reaction's rate is how fast an unreacted site is converted for good, if that were its only reaction. A product can fall back until its by-product leaves, or until a further step uses it up, which is assumed to take a second. Only the time that a site spends unreacted is counted, so a rate can exceed that step's. An H atom that splits off an arriving molecule on a metal is assumed not to return. The rate includes the wait for a molecule, so it can't exceed the collisions, and methods that all reach that limit may still differ on the barrier. Tunnelling, other conformers and a weakly bound molecule's free gliding are left out, so the spread isn't the whole error. These are single steps on an ideal face, and not rates of growth."}, "known_errors": ["This method's transition states missed our check against measurements: r²SCAN+rVV10 put 18 of 19, mostly of small molecules on silicon and metals, lower against the gas than experiments do, and was off by 0.38 eV on average (76% of their mean size, or 3.7 decades in a rate at 250 °C), and rev-vdW-DF2 by 0.30 eV (59%). A second check judged r²SCAN+rVV10's mean errors by pass marks that we fixed beforehand. Its measurements are mostly of small molecules, and its desorptions mostly of weakly bound ones, near 200 K. The 55 free-energy barriers to desorption from metals were 22% off, mostly too high, which passes, but is no better than guessing one value for all (rev-vdW-DF2 was 30% off, mostly too low, and misses). Without Au and Ag r²SCAN+rVV10's error is 32%, which would miss. The 31 on bare oxides and graphite were 18% off, which passes (rev-vdW-DF2 was 29% off, and misses). The 20 prefactors of desorption were 1.5 decades off, mostly too high, which only just passes, but is no better than guessing one value for all. The 16 free-energy barriers to a first reaction on metals were 26% off, mostly too low, which misses (rev-vdW-DF2 was 26% off, mostly too low, and misses). The 14 free-energy barriers to a layer's decomposition on metals were 51% off, mostly too high, which misses, and is no better than guessing one value for all (rev-vdW-DF2 was 50% off, and misses). The worst was four times too high, in a perfect layer that left its fragments no free site, and 3 more layers gave no value. The 10 chances that a precursor reacts at a collision were 4.2 decades off, too high in 8, which misses, and is no better than guessing one value for all (rev-vdW-DF2 was 4.0 decades off, too high in 8, and misses). About half of those references are our estimates from the dose that saturates a face, whereas the calculation is for its best site. The 12 chances that H₂ or CH₄ reacts at a collision with a metal were 1.6 decades off, too high in 12, which passes (rev-vdW-DF2 was 1.0 decades off, too high in 10, and passes). The 43 full layers' densities were 27% off, which misses. On metals the outcome was right for 42 of 43 molecules that react on heating, and 18 of 27 that leave whole, which misses. Another 5 of its slowest cases hadn't ended. No rate was checked for a precursor of Mo, Ru or Hf, on a native oxide, or for any precursor on a layer.", "The layer is one packing in a small periodic cell, on an ideal slab, and a missing molecule repeats in every cell. A real layer has a range of gaps, and boundaries and dirt, and can spread aside to make room. A co-reactant can also change it, as by hydrolysing a silane's remaining ligands. So these numbers don't say whether a real film grows. No barrier in a layer has been checked against a measurement.", "Forty cases on layers were searched again, from another seed and with twice the effort. In r²SCAN+rVV10, 76 bound states moved by 0.06 eV on average (5% of the binding), and three were lower by 0.2 to 0.9 eV. 126 reactions' tops moved by 0.15 eV (13% of their mean distance from the gas's level): 12 were lower by 0.2 to 1.3 eV, and 14 higher by 0.2 to 1.0. So the fastest rate at 250 °C moved over a hundredfold on 17 of 75 faces. Both searches share their potentials and their rules for sites, and can miss the same path.", "Outside the rates, energies are electronic ones, extrapolated to no smearing, with no zero-point, thermal or entropy terms and no spin–orbit coupling. They hold for this slab and coverage, and the slab's size wasn't varied for this case.", "These are calculated steps on ideal slabs, and no forecast of whether or where a film grows, even where the methods agree. A rule that we built on such steps called 22 of 50 published cases of selective deposition rightly (44%), where always saying “no selectivity” gets 25."], "on_the_full_layer": {"the_layer_alone": {"room_above_the_roomiest_site_Å": 2.2, "work_function_eV": 2.88, "dipole_e_Å": 1.77}, "binding": {"value": {"quantity": "adsorption energy of the whole precursor, which is negative where it binds", "eV": {"r²SCAN+rVV10": -0.68, "optB88-vdW": -0.85, "rev-vdW-DF2": -0.58}, "agreement": "The slab's 3 methods with dispersion agree on the sign, and span 0.27 eV, or 40% of r²SCAN+rVV10's value."}, "held_by": "no bond or hydrogen bond, going by distances", "shortest_distances_Å": {"its C to an inhibitor's H": 2.58}, "height_of_its_Ru_above_the_undisturbed_layer's_highest_heavy_atom_Å": 0.5, "bader_charge_of_the_bound_molecule_e": -0.01}, "reactions": [{"sort": "scission of one of its C–H bonds", "equation": "Ru(tmm)(CO)₃ → C₇H₅O₃Ru* + H*, by C–H scission", "outcome": "DFT converged a saddle.", "doubts": ["Some of these results are doubtful; see the notes after them."], "values": [{"quantity": "energy of the saddle, from the layer and the gas apart", "eV": {"r²SCAN+rVV10": 1.35, "optB88-vdW": 1.2, "rev-vdW-DF2": 1.43}, "agreement": "The slab's 3 methods with dispersion agree on the sign, and span 0.23 eV, or 17% of r²SCAN+rVV10's value."}, {"quantity": "barrier, from the bound precursor to the saddle", "eV": {"r²SCAN+rVV10": 2.03, "optB88-vdW": 2.05, "rev-vdW-DF2": 2.01}, "agreement": "The slab's 3 methods with dispersion span 0.04 eV, or 2% of r²SCAN+rVV10's value."}, {"quantity": "that top less the same reaction's on the clean face, each from its own reactants apart, in its own cell and at its own best site, which needn't be the same one", "eV": {"r²SCAN+rVV10": 7.13, "optB88-vdW": 5.79, "rev-vdW-DF2": 6.43}, "agreement": "The slab's 3 methods with dispersion agree on the sign, and span 1.34 eV, or 19% of r²SCAN+rVV10's value."}, {"quantity": "reaction energy with all the products on the surface, from the layer and the gas apart", "eV": {"r²SCAN+rVV10": 0.18, "optB88-vdW": 0.24, "rev-vdW-DF2": 0.39}, "agreement": "The slab's 3 methods with dispersion agree on the sign, and span 0.21 eV, or 117% of r²SCAN+rVV10's value."}], "states": [{"state": "the reaction's top", "energy_eV": 1.35, "lengths_Å": {"C161–H166": 1.58, "H166–W82": 1.83, "C161–W82": 2.16}, "height_of_its_Ru_above_the_undisturbed_layer's_highest_heavy_atom_Å": -0.6, "bonded_neighbours_Å": {"W82": "H166 1.83, C161 2.16, 10 W at 2.70 to 3.25", "C161": "H165 1.09, C162 1.43, W82 2.16", "H166": "W82 1.83"}, "bader_charges_e": {"W82": 0.38, "C161": -0.36, "H166": -0.17}, "work_function_eV": 4.02, "dipole_e_Å": 0.84}, {"state": "the products on the surface", "energy_eV": 0.18, "lengths_Å": {"C161–H166": 3.36, "H166–W82": 2.1, "C161–W82": 2.15}, "height_of_its_Ru_above_the_undisturbed_layer's_highest_heavy_atom_Å": -0.9, "bonded_neighbours_Å": {"W82": "H166 2.10, C161 2.15, 10 W at 2.69 to 3.26", "C161": "H165 1.17, C162 1.48, W82 2.15, W77 2.30, W78 2.58", "H166": "W65 1.90, W64 1.95, W82 2.10"}, "bader_charges_e": {"W82": 0.46, "C161": -0.7, "H166": -0.48}, "work_function_eV": 4.06, "dipole_e_Å": 0.81}], "notes_on_the_results": {"doubts": ["Its saddle wasn't followed down to the reactants and the products.", "The search moved inhibitors by up to 2.5 Å across the face, and the energies include that. No barrier to those moves was calculated, so the layer may block more than this shows."]}}, {"sort": "scission of its Ru–CO bond", "equation": "Ru(tmm)(CO)₃ → Ru(tmm)(CO)₂* + CO*"}, {"sort": "an attack at a lone pair of the inhibitor's O", "equation": "[C₅H₁₃O₂Si]* + Ru(tmm)(CO)₃ → [C₅H₁₃O₂Si]Ru(tmm)(CO)₂* + CO"}], "not_searched": ["The clean face's reaction Ru(tmm)(CO)₃ → Ru(CO)₃* + tmm* wasn't searched here."], "rates": {"celsius": [150, 250, 350], "gas_pressure_Pa": 10, "log10_collisions_with_a_site_per_second": [4.2, 4.2, 4.1], "the_whole_molecule": {"vibrations": "estimated", "entropy_of_adsorption_J_per_mol_K_at_250_C_and_1_bar": -184, "desorption": {"log10_prefactor_per_second_at_250_C": 17.6, "arrhenius_activation_energy_eV_at_250_C": {"r²SCAN+rVV10": 0.57, "optB88-vdW": 0.74}, "log10_rate_constant_per_second": {"r²SCAN+rVV10": [10.7, 12.1, 12.9], "rev-vdW-DF2": [12.0, "at once", "at once"], "optB88-vdW": [8.8, 10.5, 11.6], "spread": [3.2, null, null]}}, "log10_share_of_sites_taken_if_it_did_not_react": {"r²SCAN+rVV10": [-6.5, -7.9, -8.8], "rev-vdW-DF2": [-7.8, -8.9, -9.7], "optB88-vdW": [-4.5, -6.3, -7.4], "spread": [3.3, 2.6, 2.3]}}, "reactions": [{"equation": "Ru(tmm)(CO)₃ → C₇H₅O₃Ru* + H*, by C–H scission", "note": "By r²SCAN+rVV10 at 250 °C its H could return within a second, so its rate holds only if that H is carried off.", "vibrations": "estimated", "over_its_transition_state_from_the_bound_molecule": {"log10_prefactor_per_second_at_250_C": 11.4, "arrhenius_activation_energy_eV_at_250_C": {"r²SCAN+rVV10": 1.79, "rev-vdW-DF2": 1.77, "optB88-vdW": 1.82}, "log10_rate_constant_per_second": {"r²SCAN+rVV10": [-9.9, -5.9, -3.1], "rev-vdW-DF2": [-9.7, -5.7, -2.9], "optB88-vdW": [-10.2, -6.1, -3.3], "spread": [0.5, 0.4, 0.4]}}, "log10_reverse_rate_constant_per_second": {"r²SCAN+rVV10": [-0.8, 1.8, 3.6], "rev-vdW-DF2": [0.7, 3.0, 4.6], "optB88-vdW": [1.6, 3.8, 5.2], "spread": [2.4, 2.0, 1.6]}, "log10_chance_that_a_colliding_molecule_reacts_before_it_leaves": {"r²SCAN+rVV10": [-20.7, -17.9, -16.0], "rev-vdW-DF2": [-21.7, -18.8, -16.7], "optB88-vdW": [-19.0, -16.5, -14.9], "spread": [2.7, 2.3, 1.8]}, "log10_rate_per_site_per_second_if_it_were_the_only_reaction": {"r²SCAN+rVV10": [-16.5, -13.8, -11.9], "rev-vdW-DF2": [-17.5, -14.6, -12.6], "optB88-vdW": [-14.7, -12.4, -10.7], "spread": [2.8, 2.2, 1.9]}}, {"equation": "Ru(tmm)(CO)₃ → Ru(tmm)(CO)₂* + CO*"}, {"equation": "[C₅H₁₃O₂Si]* + Ru(tmm)(CO)₃ → [C₅H₁₃O₂Si]Ru(tmm)(CO)₂* + CO, where the inhibitor's group is in square brackets", "vibrations": "estimated", "over_its_transition_state_from_the_bound_molecule": {"log10_prefactor_per_second_at_250_C": 12.5, "arrhenius_activation_energy_eV_at_250_C": {"r²SCAN+rVV10": 1.87, "rev-vdW-DF2": 1.81, "optB88-vdW": 1.69}, "log10_rate_constant_per_second": {"r²SCAN+rVV10": [-9.8, -5.5, -2.6], "rev-vdW-DF2": [-9.1, -4.9, -2.1], "optB88-vdW": [-7.6, -3.8, -1.2], "spread": [2.2, 1.7, 1.4]}}, "log10_reverse_rate_constant_per_second": {"r²SCAN+rVV10": [8.4, 9.0, 9.4], "rev-vdW-DF2": [8.1, 8.7, 9.2], "optB88-vdW": [8.2, 8.8, 9.2], "spread": [0.3, 0.3, 0.2]}, "desorption_of_its_by_product": {"log10_prefactor_per_second_at_250_C": 13.8, "arrhenius_activation_energy_eV_at_250_C": {"r²SCAN+rVV10": 0.48, "rev-vdW-DF2": 0.47, "optB88-vdW": 0.54}, "log10_rate_constant_per_second": {"r²SCAN+rVV10": [8.1, 9.2, 9.9], "rev-vdW-DF2": [8.2, 9.3, 10.0], "optB88-vdW": [7.3, 8.5, 9.4], "spread": [0.9, 0.8, 0.6]}}, "log10_chance_that_a_colliding_molecule_reacts_before_it_leaves": {"r²SCAN+rVV10": [-21.0, -17.8, -15.7], "rev-vdW-DF2": [-21.3, -18.1, -16.0], "optB88-vdW": [-17.3, -14.7, -13.0], "spread": [4.0, 3.4, 3.0]}, "log10_rate_per_site_per_second_if_it_were_the_only_reaction": {"r²SCAN+rVV10": [-16.8, -13.6, -11.5], "rev-vdW-DF2": [-17.1, -14.0, -11.9], "optB88-vdW": [-13.1, -10.5, -8.8], "spread": [4.0, 3.5, 3.1]}}]}}, "on_the_layer_with_one_molecule_missing": {"the_layer_alone": {"room_above_the_roomiest_site_Å": 4.3, "work_function_eV": 3.3, "dipole_e_Å": 1.42}, "binding": {"doubts": ["Some of these results are doubtful; see the notes after them."], "value": {"quantity": "adsorption energy of the whole precursor, which is negative where it binds", "eV": {"r²SCAN+rVV10": -4.55, "optB88-vdW": -3.86, "rev-vdW-DF2": -4.01}, "agreement": "The slab's 3 methods with dispersion agree on the sign, and span 0.69 eV, or 15% of r²SCAN+rVV10's value."}, "held_by": "bonding of its C to the face's W, bonding of its O to the face's W and bonding of its Ru to the face's W", "shortest_distances_Å": {"its O to the face's W": 2.11, "its C to the face's W": 2.1}, "height_of_its_Ru_above_the_undisturbed_layer's_highest_heavy_atom_Å": -2.8, "bader_charge_of_the_bound_molecule_e": -3.01, "notes_on_the_results": {"doubts": ["It counts as whole here, but has taken so much charge from the surface that it has all but reacted.", "The search met a form of the layer that lies 0.20 eV below the one that it was given, and its energies count from that."]}}, "reactions": [{"sort": "scission of one of its C–H bonds", "equation": "Ru(tmm)(CO)₃ → C₇H₅O₃Ru* + H*, by C–H scission", "outcome": "DFT converged a saddle, which in the learned potential leads from the whole precursor to the products. On the way in between the inhibitors, the potential found no hump that lay above both its own top of the reaction and a level 1.1 eV under the gas.", "values": [{"quantity": "energy of the saddle, from the layer and the gas apart", "eV": {"r²SCAN+rVV10": -4.4, "optB88-vdW": -3.6, "rev-vdW-DF2": -3.84}, "agreement": "The slab's 3 methods with dispersion agree on the sign, and span 0.80 eV, or 18% of r²SCAN+rVV10's value."}, {"quantity": "barrier, from the bound precursor to the saddle", "eV": {"r²SCAN+rVV10": 0.15, "optB88-vdW": 0.26, "rev-vdW-DF2": 0.16}, "agreement": "The slab's 3 methods with dispersion span 0.11 eV, or 73% of r²SCAN+rVV10's value."}, {"quantity": "that top less the same reaction's on the clean face, each from its own reactants apart, in its own cell and at its own best site, which needn't be the same one", "eV": {"r²SCAN+rVV10": 1.37, "optB88-vdW": 0.98, "rev-vdW-DF2": 1.16}, "agreement": "The slab's 3 methods with dispersion agree on the sign, and span 0.39 eV, or 28% of r²SCAN+rVV10's value."}, {"quantity": "reaction energy with all the products on the surface, from the layer and the gas apart", "eV": {"r²SCAN+rVV10": -5.3, "optB88-vdW": -4.42, "rev-vdW-DF2": -4.66}, "agreement": "The slab's 3 methods with dispersion agree on the sign, and span 0.88 eV, or 17% of r²SCAN+rVV10's value."}], "states": [{"state": "the reaction's top", "energy_eV": -4.4, "lengths_Å": {"C138–H143": 1.56, "H143–W72": 3.1, "C138–W76": 2.32}, "height_of_its_Ru_above_the_undisturbed_layer's_highest_heavy_atom_Å": -2.7, "bonded_neighbours_Å": {"W72": "H142 1.90, C138 2.24, 10 W at 2.66 to 3.27", "W76": "C146 2.13, C138 2.32, 10 W at 2.64 to 3.38, Ru135 2.86", "C138": "H142 1.18, C137 1.49, W72 2.24, W73 2.24, W76 2.32", "H143": "W73 1.76"}, "bader_charges_e": {"W72": 0.2, "W76": 0.41, "C138": -0.62, "H143": -0.15}, "work_function_eV": 3.63, "dipole_e_Å": 1.16}, {"state": "the products on the surface", "energy_eV": -5.3, "lengths_Å": {"C138–H143": 3.02, "H143–W72": 3.73, "C138–W76": 2.33}, "height_of_its_Ru_above_the_undisturbed_layer's_highest_heavy_atom_Å": -2.8, "bonded_neighbours_Å": {"W72": "H142 1.86, C138 2.21, 10 W at 2.65 to 3.26", "W76": "C146 2.13, C138 2.33, 10 W at 2.64 to 3.31, Ru135 2.85", "C138": "H142 1.20, C137 1.48, W73 2.16, W72 2.21, W76 2.33", "H143": "W73 1.92, W69 1.95, W68 1.97"}, "bader_charges_e": {"W72": 0.25, "W76": 0.41, "C138": -0.75, "H143": -0.47}, "work_function_eV": 3.65, "dipole_e_Å": 1.14}], "positions_Å": {"the reaction's top": "W72 7.63 0.49 12.63; W73 7.52 3.28 12.63; W75 10.47 -1.13 12.71; W76 10.05 1.66 12.63; W77 10.11 4.39 12.68; W80 12.97 -0.03 12.61; W81 12.71 2.70 12.82; W82 12.62 5.51 12.67; Ru135 11.00 2.75 15.10; C136 9.74 1.19 16.18; C137 8.98 2.18 15.52; C138 8.35 1.90 14.20; C139 9.12 3.51 16.02; H140 9.91 1.27 17.25; H141 9.81 0.20 15.75; H142 7.64 1.00 14.46; H143 7.28 3.03 14.36; H144 9.29 3.64 17.08; H145 8.61 4.32 15.52; C146 11.61 1.16 13.99; O147 11.74 -0.19 14.30; C148 11.94 3.02 16.69; O149 12.50 3.20 17.68; C150 11.76 4.38 14.26; O151 12.40 5.38 14.76"}, "notes_on_the_results": {"doubts": ["The search met a form of the layer that lies 0.20 eV below the one that it was given, and its energies count from that."]}}], "not_searched": ["No further reaction was searched, since in the learned potential the precursor reacts freely with the face itself."], "note_on_the_rates": "The bound precursor hardly leaves at these temperatures, so its metal is taken up however slowly it then reacts.", "rates": {"celsius": [150, 250, 350], "gas_pressure_Pa": 10, "log10_collisions_with_a_site_per_second": [4.2, 4.2, 4.1], "the_whole_molecule": {"vibrations": "estimated", "entropy_of_adsorption_J_per_mol_K_at_250_C_and_1_bar": -239, "desorption": {"log10_prefactor_per_second_at_250_C": 20.5, "arrhenius_activation_energy_eV_at_250_C": {"r²SCAN+rVV10": 4.55, "rev-vdW-DF2": 4.01, "optB88-vdW": 3.86}, "log10_rate_constant_per_second": {"r²SCAN+rVV10": [-33.8, -23.4, -16.4], "rev-vdW-DF2": [-27.3, -18.2, -12.0], "optB88-vdW": [-25.6, -16.7, -10.8], "spread": [8.2, 6.7, 5.6]}}, "log10_share_of_sites_taken_if_it_did_not_react": {"r²SCAN+rVV10": [0.0, 0.0, 0.0], "rev-vdW-DF2": [0.0, 0.0, 0.0], "optB88-vdW": [0.0, 0.0, 0.0], "spread": [0.0, 0.0, 0.0]}}, "reactions": [{"equation": "Ru(tmm)(CO)₃ → C₇H₅O₃Ru* + H*, by C–H scission", "vibrations": "estimated", "over_its_transition_state_from_the_bound_molecule": {"log10_prefactor_per_second_at_250_C": 12.7, "arrhenius_activation_energy_eV_at_250_C": {"r²SCAN+rVV10": 0.01, "rev-vdW-DF2": 0.02, "optB88-vdW": 0.12}, "log10_rate_constant_per_second": {"r²SCAN+rVV10": [12.6, 12.6, 12.7], "rev-vdW-DF2": [12.4, 12.5, 12.5], "optB88-vdW": [11.3, 11.6, 11.8], "spread": [1.3, 1.0, 0.9]}}, "log10_reverse_rate_constant_per_second": {"r²SCAN+rVV10": [2.1, 4.1, 5.4], "rev-vdW-DF2": [3.1, 4.9, 6.1], "optB88-vdW": [3.0, 4.9, 6.1], "spread": [1.0, 0.8, 0.7]}, "log10_chance_that_a_colliding_molecule_reacts_before_it_leaves": {"r²SCAN+rVV10": [0.0, 0.0, 0.0], "rev-vdW-DF2": [0.0, 0.0, 0.0], "optB88-vdW": [0.0, 0.0, 0.0], "spread": [0.0, 0.0, 0.0]}, "log10_rate_per_site_per_second": {"r²SCAN+rVV10": [4.2, 4.2, 4.1], "rev-vdW-DF2": [4.2, 4.2, 4.1], "optB88-vdW": [4.2, 4.2, 4.1], "spread": [0.0, 0.0, 0.0]}}]}}, "run_times": ["annealing of the layer with the learned potential PET-MAD and D3(BJ), 2 runs (134 to 159 atoms): 499 to 557 s each on 16 vCPUs (AMD EPYC).", "search for the precursor's poses on the layer with the learned potential PET-MAD and D3(BJ), 2 runs (151 to 176 atoms): 566 to 619 s each on 16 vCPUs (AMD EPYC).", "search for the precursor's reaction in the layer with the learned potential PET-MAD and D3(BJ), 4 runs (151 to 176 atoms): 1,976 to 3,886 s each on 16 vCPUs (AMD EPYC, Intel Xeon).", "r²SCAN+rVV10 relaxation of a molecule in the DFT code, with the learned potential PET-MAD choosing the steps, 2 runs (2 to 17 atoms): 14 to 42 s each on 8 vCPUs (AMD EPYC).", "r²SCAN+rVV10 single point of a molecule in the DFT code, with a search for lower electronic states, 2 runs (2 to 17 atoms): 18 to 45 s each on 8 vCPUs (AMD EPYC).", "r²SCAN+rVV10 relaxation, with the learned potential PET-MAD choosing the steps, 23 runs (134 to 176 atoms): 113 to 1,785 s each on 16 vCPUs (AMD EPYC, Intel Xeon).", "anneals by molecular dynamics, and relaxations with a learned potential, and not DFT, 8 runs (151 to 176 atoms): 64 to 238 s each on one shared H100.", "r²SCAN+rVV10 single point, with a search for lower electronic states, 15 runs (134 to 176 atoms): 878 to 4,466 s each on 16 vCPUs (AMD EPYC, Intel Xeon).", "r²SCAN+rVV10 search for a saddle in the DFT code, with the learned potential PET-MAD choosing the steps, 8 runs (151 to 176 atoms): 385 to 1,366 s each on 16 vCPUs (AMD EPYC, Intel Xeon).", "r²SCAN+rVV10 held relaxation, with the learned potential PET-MAD choosing the steps, 2 runs (176 atoms): 751 to 1,056 s each on 16 vCPUs (Intel Xeon).", "rev-vdW-DF2 single point, with a search for lower electronic states, 14 runs (134 to 176 atoms): 418 to 3,067 s each on 16 vCPUs (AMD EPYC, Intel Xeon).", "optB88-vdW single point, with a search for lower electronic states, 14 runs (134 to 176 atoms): 415 to 3,084 s each on 16 vCPUs (AMD EPYC, Intel Xeon).", "rev-vdW-DF2 single point of a molecule in the DFT code, with a search for lower electronic states, 2 runs (2 to 17 atoms): 12 to 36 s each on 8 vCPUs (AMD EPYC).", "optB88-vdW single point of a molecule in the DFT code, with a search for lower electronic states, 2 runs (2 to 17 atoms): 10 to 38 s each on 8 vCPUs (AMD EPYC)."]}